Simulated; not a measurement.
{"formula": "Ag2W2O7", "space_group": "P-1", "property": "phonon spectrum", "method": {"name": "harmonic phonons by finite displacements in r²SCAN", "program": "The DFT code for the forces and phonopy 4.13 for the interpolation, with our own scripts for the force constants and sums", "known_error": "In our tests of r²SCAN on insulators without moments, the highest optical frequency at Γ, without any longitudinal shift, was typically 1.3% from the measured one (91 crystals) and the entropy at 298 K 1.2% (62), with nine in ten within about 6 and 4%, but one soft polar mode was 30% too low."}, "notes": ["The force constants are from frozen waves at 8 distinct wavevectors, on a superlattice that is at least 12 Å across.", "The LO–TO splitting is from Born charges and ε∞ found by perturbation theory with r²SCAN.", "The optical frequencies at Γ are without the shift of the longitudinal modes.", "The sums over the modes are given whether or not the crystal survives to each temperature, and leave out anharmonicity and thermal expansion.", "An instability between the calculated wavevectors could be missed, as could a weak one to a uniform strain.", "The Debye temperature is that of a Debye spectrum with the same mean frequency, and can lie far from the usual one, which rests on the sound waves.", "The dispersion's lines are in the reciprocal axes of the conventional cell, and run from Γ up to the wave that doubles the primitive cell. A point with * is interpolated, which is least sure for the lowest branches, and can make a real mode imaginary. At ζ = 0 the longitudinal modes have their shift for that direction.", "Wavevectors q are in the reciprocal axes of the conventional cell.", "The values leave out spin–orbit coupling.", "The remaining notes are on the crystal's structure and ground state.", "r²SCAN puts Cu's and Ag's filled d levels too high, so such a compound's gap is typically 0.8 to 1.5 eV too narrow, and can close."], "caution": "The crystal's structure or ground state is in some doubt; see the notes after the results.", "values": {"has_imaginary_modes": false, "highest_frequency_cm-1": 1002, "optical_frequencies_at_gamma_cm-1": [39, 47, 54, 62, 63, 69, 85, 85, 87, 90, 104, 105, 112, 119, 124, 131, 136, 147, 161, 170, 171, 174, 189, 210, 211, 224, 232, 242, 242, 253, 263, 279, 308, 310, 312, 335, 338, 343, 353, 354, 361, 374, 384, 399, 431, 465, 478, 512, 513, 537, 543, 642, 651, 691, 722, 820, 828, 843, 852, 941, 941, 972, 982], "highest_longitudinal_frequency_at_gamma_cm-1": 1001, "frequencies_at_zone_boundary_cm-1": {"q = (0, 1/2, 0)": [22, 27, 40, 45, 48, 53, 62, 63, 74, 78, 82, 94, 95, 101, 104, 110, 118, 120, 137, 139, 151, 154, 159, 171, 175, 183, 204, 218, 222, 231, 238, 252, 253, 270, 291, 301, 313, 319, 334, 340, 344, 363, 364, 369, 376, 379, 411, 429, 472, 478, 509, 512, 537, 542, 643, 655, 688, 731, 816, 827, 845, 865, 947, 954, 982, 1002], "q = (0, 0, 1/2)": [30, 36, 37, 43, 54, 59, 62, 70, 77, 82, 87, 92, 101, 104, 113, 114, 116, 120, 126, 135, 142, 142, 159, 169, 177, 184, 199, 214, 233, 240, 243, 254, 258, 267, 276, 302, 308, 311, 333, 337, 344, 356, 362, 363, 373, 387, 403, 430, 471, 489, 509, 518, 543, 547, 632, 648, 705, 784, 828, 840, 852, 853, 938, 943, 974, 982], "q = (1/2, 0, 0)": [36, 38, 47, 48, 53, 56, 61, 66, 72, 79, 86, 89, 98, 98, 108, 114, 115, 124, 126, 133, 138, 145, 170, 176, 179, 183, 194, 208, 227, 233, 244, 248, 260, 267, 275, 306, 313, 324, 333, 335, 337, 349, 353, 374, 379, 381, 412, 430, 476, 480, 512, 528, 597, 634, 656, 663, 709, 740, 810, 815, 855, 885, 935, 944, 976, 987], "q = (0, 1/2, 1/2)": [36, 38, 38, 43, 46, 60, 64, 64, 77, 78, 90, 95, 100, 104, 111, 114, 118, 127, 127, 135, 139, 145, 152, 165, 174, 178, 203, 218, 219, 231, 246, 254, 258, 274, 291, 305, 312, 317, 333, 340, 342, 349, 363, 369, 374, 375, 412, 426, 477, 478, 511, 511, 541, 546, 632, 645, 710, 738, 805, 833, 848, 865, 946, 956, 983, 987], "q = (1/2, 1/2, 1/2)": [39, 44, 53, 57, 60, 62, 62, 67, 67, 68, 81, 83, 93, 99, 105, 114, 122, 124, 133, 134, 142, 150, 162, 180, 182, 186, 196, 201, 220, 233, 235, 252, 252, 267, 284, 303, 314, 328, 331, 333, 334, 341, 368, 369, 377, 378, 415, 427, 476, 491, 511, 526, 605, 617, 639, 654, 712, 746, 798, 822, 858, 863, 944, 946, 975, 991], "q = (1/2, 0, 1/2)": [43, 44, 52, 53, 56, 56, 61, 63, 64, 77, 86, 93, 99, 104, 107, 117, 118, 125, 125, 134, 138, 152, 169, 174, 183, 188, 192, 202, 214, 217, 231, 244, 263, 280, 285, 306, 312, 325, 328, 330, 342, 344, 356, 367, 381, 382, 415, 426, 470, 505, 510, 526, 601, 634, 635, 657, 707, 759, 799, 820, 854, 875, 937, 941, 976, 985], "q = (1/2, 1/2, 0)": [44, 44, 47, 52, 53, 56, 63, 64, 75, 81, 85, 90, 91, 92, 111, 115, 116, 125, 126, 132, 139, 142, 171, 178, 179, 185, 205, 206, 218, 230, 241, 253, 255, 266, 273, 292, 312, 326, 326, 334, 343, 358, 360, 374, 377, 384, 414, 431, 478, 482, 510, 527, 608, 628, 631, 659, 702, 733, 806, 828, 855, 865, 942, 949, 975, 996]}, "dispersion_cm-1": {"(ζ, 0, 0)": {"ζ = 0": [0, 0, 0, 39, 53, 54, 62, 63, 69, 85, 85, 87, 91, 104, 105, 112, 119, 124, 131, 136, 147, 161, 170, 172, 174, 189, 211, 219, 224, 232, 242, 245, 253, 273, 282, 308, 310, 331, 335, 340, 345, 353, 359, 374, 384, 385, 401, 431, 468, 478, 513, 524, 537, 639, 651, 672, 691, 732, 824, 828, 843, 886, 941, 942, 981, 982], "ζ = 1/4*": [19, 29, 42, 44, 53, 59, 64, 69, 72, 82, 85, 88, 89, 100, 106, 112, 116, 122, 130, 134, 140, 151, 170, 174, 180, 186, 203, 211, 224, 233, 240, 255, 262, 269, 271, 306, 313, 328, 334, 339, 341, 350, 356, 377, 379, 384, 408, 431, 471, 479, 513, 526, 565, 637, 653, 667, 700, 736, 816, 822, 850, 886, 938, 943, 978, 986], "ζ = 1/2": [36, 38, 47, 48, 53, 56, 61, 66, 72, 79, 86, 89, 98, 98, 108, 114, 115, 124, 126, 133, 138, 145, 170, 176, 179, 183, 194, 208, 227, 233, 244, 248, 260, 267, 275, 306, 313, 324, 333, 335, 337, 349, 353, 374, 379, 381, 412, 430, 476, 480, 512, 528, 597, 634, 656, 663, 709, 740, 810, 815, 855, 885, 935, 944, 976, 987]}, "(0, ζ, 0)": {"ζ = 0": [0, 0, 0, 39, 50, 54, 62, 63, 69, 85, 87, 90, 99, 104, 105, 112, 119, 124, 131, 136, 147, 161, 170, 171, 174, 189, 211, 211, 224, 233, 242, 246, 253, 263, 281, 308, 310, 312, 335, 342, 349, 353, 360, 374, 376, 384, 407, 431, 465, 478, 512, 513, 537, 543, 645, 651, 691, 737, 827, 828, 843, 859, 941, 955, 982, 1002], "ζ = 1/4*": [15, 19, 36, 40, 51, 55, 62, 63, 68, 72, 78, 93, 99, 105, 110, 116, 117, 121, 132, 139, 149, 157, 164, 171, 174, 186, 206, 216, 227, 228, 235, 251, 254, 267, 284, 306, 312, 315, 335, 342, 344, 359, 360, 374, 377, 381, 409, 430, 468, 479, 511, 513, 537, 543, 644, 653, 690, 734, 819, 829, 844, 863, 943, 955, 982, 1002], "ζ = 1/2": [22, 27, 40, 45, 48, 53, 62, 63, 74, 78, 82, 94, 95, 101, 104, 110, 118, 120, 137, 139, 151, 154, 159, 171, 175, 183, 204, 218, 222, 231, 238, 252, 253, 270, 291, 301, 313, 319, 334, 340, 344, 363, 364, 369, 376, 379, 411, 429, 472, 478, 509, 512, 537, 542, 643, 655, 688, 731, 816, 827, 845, 865, 947, 954, 982, 1002]}, "(0, 0, ζ)": {"ζ = 0": [0, 0, 0, 39, 48, 54, 62, 63, 69, 85, 87, 88, 90, 104, 106, 112, 119, 124, 131, 137, 153, 161, 170, 172, 174, 189, 211, 211, 224, 235, 242, 242, 253, 263, 280, 308, 310, 312, 335, 342, 351, 353, 354, 361, 374, 384, 400, 431, 478, 486, 513, 516, 537, 544, 642, 651, 691, 792, 828, 843, 844, 856, 941, 941, 974, 982], "ζ = 1/4*": [18, 22, 40, 42, 47, 57, 61, 68, 68, 81, 83, 90, 98, 102, 111, 114, 117, 121, 129, 137, 147, 153, 165, 170, 176, 185, 204, 212, 232, 237, 242, 246, 257, 265, 277, 306, 309, 311, 333, 340, 346, 355, 359, 361, 374, 386, 401, 431, 474, 488, 511, 517, 540, 545, 636, 650, 698, 788, 828, 840, 849, 855, 939, 943, 974, 982], "ζ = 1/2": [30, 36, 37, 43, 54, 59, 62, 70, 77, 82, 87, 92, 101, 104, 113, 114, 116, 120, 126, 135, 142, 142, 159, 169, 177, 184, 199, 214, 233, 240, 243, 254, 258, 267, 276, 302, 308, 311, 333, 337, 344, 356, 362, 363, 373, 387, 403, 430, 471, 489, 509, 518, 543, 547, 632, 648, 705, 784, 828, 840, 852, 853, 938, 943, 974, 982]}}, "density_of_states": {"bin_width_cm-1": 100, "percent_of_modes": [20, 20, 13, 16, 6, 5, 4, 3, 6, 6, 0]}, "mean_frequency_cm-1": 342, "mean_frequency_by_element_cm-1": {"Ag": 92, "W": 192, "O": 456}, "debye_temperature_of_the_mean_frequency_K": 655, "widest_gap_cm-1": 49, "branch_groups": [{"branches": 46, "range_cm-1": [0, 388], "kinetic_energy_percent": {"O": 50, "Ag": 26, "W": 24}}, {"branches": 1, "range_cm-1": [399, 415], "kinetic_energy_percent": {"O": 96}}, {"branches": 1, "range_cm-1": [426, 432], "kinetic_energy_percent": {"O": 94}}, {"branches": 4, "range_cm-1": [465, 528], "kinetic_energy_percent": {"O": 97}}, {"branches": 4, "range_cm-1": [537, 681], "kinetic_energy_percent": {"O": 96}}, {"branches": 1, "range_cm-1": [688, 712], "kinetic_energy_percent": {"O": 94}}, {"branches": 5, "range_cm-1": [722, 886], "kinetic_energy_percent": {"O": 93}}, {"branches": 2, "range_cm-1": [935, 966], "kinetic_energy_percent": {"O": 96}}, {"branches": 2, "range_cm-1": [972, 1002], "kinetic_energy_percent": {"O": 94}}], "zero_point_energy_meV_per_atom": 63.5, "vibrational_free_energy_meV_per_atom": {"50 K": 63, "100 K": 60, "200 K": 45, "298 K": 23, "600 K": -81, "1000 K": -274}, "vibrational_entropy_J_per_K_mol_atoms": {"50 K": 3.5, "100 K": 8.9, "200 K": 18.1, "298 K": 25.2, "600 K": 40.1, "1000 K": 52.2}, "isochoric_heat_capacity_J_per_K_mol_atoms": {"50 K": 5.5, "100 K": 10.4, "200 K": 16.2, "298 K": 19.3, "600 K": 23.0, "1000 K": 24.2}, "isochoric_specific_heat_at_298_K_J_per_g_K": 0.305, "mean_on_site_force_constant_N_per_m": {"Ag": 71, "W": 781, "O": 261}, "rms_displacement_along_one_axis_at_298_K_Å": {"Ag": 0.131, "W": 0.085, "O": 0.113}, "rms_displacement_along_one_axis_at_0_K_Å": {"Ag": 0.047, "W": 0.03, "O": 0.061}, "rms_displacement_by_axis_at_298_K_Å": {"Ag": {"a": 0.149, "b": 0.125, "c": 0.097}, "W": {"a": 0.072, "b": 0.098, "c": 0.081}, "O": {"a": 0.108, "b": 0.121, "c": 0.107}}}, "structure": {"cell": {"a": 6.014, "b": 7.084, "c": 7.605, "alpha": 72.55, "beta": 85.53, "gamma": 76.52}, "sites": [["Ag", "2i", 0.2212, 0.2132, 0.2452], ["Ag", "2i", 0.2237, 0.835, 0.539], ["W", "2i", 0.2321, 0.2465, 0.7239], ["W", "2i", 0.2254, 0.7906, 0.046], ["O", "2i", 0.0733, 0.7865, 0.2954], ["O", "2i", 0.1075, 0.1426, 1.0018], ["O", "2i", 0.1654, 0.5052, 0.6983], ["O", "2i", 0.2771, 0.5361, 0.0686], ["O", "2i", 0.2987, 0.9016, 0.8046], ["O", "2i", 0.3424, 0.2271, 0.5051], ["O", "2i", 0.482, 0.816, 0.1536]], "relaxed_in": "r²SCAN", "starting_structure": "a measured one from the Crystallography Open Database"}, "ground_state": {"method": "r²SCAN", "program": "dft", "energy_above_hull_meV_per_atom": 0, "magnetic_order": "none"}, "notes_on_the_results": {"notes": ["The zone's boundary is listed only where a wave doubles the cell. The softest mode there has 50% of its kinetic energy on Ag, 40% on W and 11% on O, and moves the atoms mostly along a. Ag moves furthest.", "The remaining notes are on the crystal's structure and ground state.", "The crystal's relaxation moved far from the starting structure."]}, "run_times": {"this_property": ["r²SCAN single point, 298 runs: from 12 s (22 atoms, 96 k-points) to 2.0 min (44 atoms, 48 k-points) on 16 vCPUs, summing to 3.0 h.", "r²SCAN DFPT permittivity and Born charges with their ground state (22 atoms, 60 k-points, further k-points of its own for the field's response): 8 s on one H100 GPU.", "phonopy, phonon spectrum and thermal properties from given force constants (22 atoms): 10 s on 4 vCPUs (AMD EPYC).", "phonopy, phonon density of states from given force constants (22 atoms): 4 s on 4 vCPUs (AMD EPYC).", "phonopy, phonon dispersion from given force constants (22 atoms): 1 s on 4 vCPUs (AMD EPYC).", "Together these used 48 vCPU-hours and 8 s of an H100."]}}